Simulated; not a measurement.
{"material": "amorphous Ge₀.₉Mg₀.₁O₁.₉ on GaN", "family": "amorphous insulators on GaN and silicon carbide", "design": {"channel": "GaN", "host": "Ge", "guest": "Mg", "share": 0.1, "nitrogen": 0}, "what": "one cell of amorphous Ge₀.₉Mg₀.₁O₁.₉", "formula": "Mg4Ge36O76", "method": "Quenched from the melt with the learned potential PET-MAD, which also gave the vibrations, and relaxed with its cell in r²SCAN (our DFT code). The gap with vibrations is from one snapshot, so its difference from the gap at rest is noisy. A gap is at Γ. It passes over one filled level for every 20 anions, and up to as many empty ones that are spread over fewer than ten atoms. The optical permittivity is from r²SCAN in VASP.", "check_against_measurements": {"summary": "Barriers for holes were compared with 18 photoemission values from three groups, mostly of simple oxides on GaN. A change of insulator within one group's values was 0.63 eV off, against 1.03 eV for predicting no change, but among the metal oxides alone it was hardly better than predicting no change. Barriers for electrons failed the same check (1.6 eV off, no better than no change), and oxynitrides, the interface's own dipole and the other properties are unchecked.", "properties": {"barrier for holes": {"bar": "missed, with an error in a change of 0.63 eV, where 0.5 was allowed and predicting no change gives 1.03", "least_change_taken_as_resolved": "0.65 eV"}}, "failed": {"barrier for electrons": "an error in a change of 1.63 eV, against a bar of 0.50 and 1.60 for predicting no change"}}, "known_limit": "Against 12 measured cases on GaN and SiC, ten of this method's conduction edges were within about 0.8 eV, as often high as low. MgO's was about 3 eV too low, and that of an oxide of Al and Ti 1.5 eV too high. So a change in the barrier for electrons between insulators was no better than predicting none.", "caveats": ["By our own rule, a cell is partly crystallised if its cations' strongest Bragg peak is over half a perfect crystal's. Glassy ones have 0.15 to 0.4 of it, and some lie between.", "The hybrid's gaps of these glasses can miss those of real films by about 2 eV either way. Silica's is 9.9 eV against a measured 8.9 (Afanas'ev and Stesmans, 2000), and MgO's barriers on GaN are 2.3 eV for holes and 0.1 for electrons, against a measured 1.2 and 2.8 (Supardan and colleagues, 2019)."], "quench_ps": 14.4, "partly_crystallised": false, "density_g_cm3": 3.429, "optical_permittivity_zz": 2.538, "gap_ev": {"r2scan": 3.331, "hse06": 4.53, "dielectric_dependent_pbe0": 6.806, "dielectric_dependent_pbe0_with_vibrations": 6.481}, "cations": {"Ge": {"anions_around": 4.056, "median_bond_angstrom": 1.749}, "Mg": {"anions_around": 4.25, "median_bond_angstrom": 2.006}}, "largest_force_left_ev_angstrom": 0.022, "structure_from_learned_potential": {"lattice_angstrom": [[12.405, 0.0, 0.0], [0.0, 12.405, 0.0], [0.0, 0.0, 12.405]], "sites_fractional": [["O", 0.2779, 0.8375, 0.7985], ["Ge", 0.8415, 0.3439, 0.1827], ["O", 0.4067, 0.0773, 0.8627], ["O", 0.169, 0.9832, 0.4905], ["Ge", 0.0044, 0.4132, 0.6474], ["O", 0.2545, 0.0963, 0.0291], ["Mg", 0.8005, 0.925, 0.857], ["O", 0.2588, 0.6251, 0.7275], ["Ge", 0.7797, 0.3955, 0.7843], ["O", 0.3604, 0.0643, 0.4012], ["O", 0.7878, 0.2548, 0.7772], ["Ge", 0.9324, 0.7168, 0.9558], ["O", 0.9334, 0.2653, 0.1107], ["Ge", 0.7101, 0.1567, 0.4876], ["O", 0.4149, 0.4068, 0.3841], ["O", 0.5241, 0.4916, 0.8907], ["Ge", 0.5076, 0.9054, 0.2], ["Ge", 0.5021, 0.0888, 0.3754], ["O", 0.1823, 0.0702, 0.808], ["Mg", 0.5581, 0.6836, 0.1702], ["O", 0.194, 0.4568, 0.3496], ["O", 0.4388, 0.5913, 0.0748], ["O", 0.6744, 0.6806, 0.5899], ["O", 0.9076, 0.4381, 0.7468], ["O", 0.5605, 0.5094, 0.5147], ["Ge", 0.1507, 0.0498, 0.9446], ["O", 0.3407, 0.0387, 0.6393], ["O", 0.5516, 0.5831, 0.2898], ["Ge", 0.0267, 0.99, 0.2446], ["O", 0.0778, 0.8624, 0.1995], ["O", 0.7694, 0.8595, 0.7164], ["Ge", 0.8394, 0.3783, 0.4541], ["O", 0.5637, 0.1359, 0.4927], ["O", 0.4693, 0.673, 0.6718], ["O", 0.5477, 0.9653, 0.3244], ["O", 0.4807, 0.744, 0.4498], ["O", 0.7612, 0.062, 0.5685], ["Ge", 0.7286, 0.1631, 0.8683], ["Ge", 0.3844, 0.0403, 0.0101], ["O", 0.2259, 0.522, 0.1251], ["O", 0.3362, 0.5797, 0.5128], ["Ge", 0.5352, 0.7552, 0.5789], ["Ge", 0.2045, 0.5629, 0.2576], ["O", 0.1481, 0.9092, 0.9688], ["Ge", 0.926, 0.1356, 0.0553], ["Ge", 0.9347, 0.8302, 0.4048], ["Mg", 0.6729, 0.9793, 0.663], ["O", 0.0075, 0.6365, 0.8644], ["O", 0.8124, 0.1129, 0.9731], ["O", 0.2972, 0.5, 0.9147], ["O", 0.9652, 0.3745, 0.5185], ["Ge", 0.2112, 0.2838, 0.624], ["O", 0.6353, 0.3766, 0.3471], ["O", 0.8489, 0.4735, 0.1254], ["Ge", 0.6406, 0.2538, 0.2782], ["Ge", 0.2994, 0.4595, 0.4445], ["O", 0.904, 0.7502, 0.2914], ["O", 0.3039, 0.2403, 0.7196], ["O", 0.9276, 0.0377, 0.155], ["O", 0.8726, 0.6571, 0.673], ["Ge", 0.3806, 0.7391, 0.3538], ["Ge", 0.2663, 0.837, 0.939], ["O", 0.8068, 0.6493, 0.9636], ["Ge", 0.5321, 0.4908, 0.0309], ["Ge", 0.402, 0.433, 0.8463], ["O", 0.2505, 0.7116, 0.001], ["O", 0.2069, 0.1921, 0.5176], ["O", 0.0762, 0.764, 0.6972], ["O", 0.3226, 0.6191, 0.3119], ["O", 0.9507, 0.9632, 0.3633], ["O", 0.687, 0.4658, 0.7018], ["O", 0.3998, 0.4535, 0.7085], ["O", 0.757, 0.4272, 0.9201], ["Ge", 0.3027, 0.5847, 0.0259], ["Ge", 0.1828, 0.8456, 0.4739], ["O", 0.6465, 0.5587, 0.076], ["O", 0.8329, 0.8131, 0.4983], ["O", 0.3846, 0.8988, 0.9818], ["O", 0.6222, 0.2449, 0.9078], ["O", 0.264, 0.7937, 0.5759], ["Ge", 0.2165, 0.7566, 0.7036], ["O", 0.7008, 0.0397, 0.8101], ["Ge", 0.7957, 0.7626, 0.6231], ["Ge", 0.6835, 0.5304, 0.5769], ["O", 0.6006, 0.8363, 0.1266], ["Ge", 0.7754, 0.5262, 0.0182], ["O", 0.7547, 0.289, 0.5235], ["Ge", 0.504, 0.2534, 0.9808], ["O", 0.397, 0.9903, 0.164], ["O", 0.9079, 0.8477, 0.9283], ["O", 0.4383, 0.781, 0.2338], ["O", 0.484, 0.1346, 0.0501], ["Ge", 0.5391, 0.4775, 0.3749], ["O", 0.0593, 0.7832, 0.4591], ["O", 0.994, 0.6817, 0.0779], ["Ge", 0.3129, 0.1049, 0.7641], ["O", 0.7263, 0.1623, 0.3457], ["O", 0.8738, 0.3588, 0.3191], ["O", 0.0324, 0.1192, 0.9647], ["O", 0.4026, 0.3009, 0.894], ["Mg", 0.2774, 0.9938, 0.2708], ["O", 0.79, 0.5085, 0.4877], ["O", 0.2445, 0.4024, 0.5601], ["Ge", 0.3666, 0.5777, 0.6499], ["O", 0.0647, 0.5414, 0.6506], ["O", 0.5146, 0.1896, 0.2749], ["Ge", 0.0147, 0.7369, 0.2032], ["O", 0.5663, 0.8823, 0.6086], ["O", 0.1418, 0.0618, 0.2587], ["O", 0.2751, 0.8394, 0.363], ["Ge", 0.0038, 0.6447, 0.7243], ["O", 0.7141, 0.2834, 0.1609], ["O", 0.0951, 0.6451, 0.273], ["Ge", 0.2756, 0.0709, 0.519], ["O", 0.514, 0.3601, 0.0786], ["O", 0.0912, 0.3118, 0.6919]]}, "structure_after_r2scan": {"lattice_angstrom": [[12.776, 0.267, 0.004], [0.267, 12.16, 0.049], [0.004, 0.049, 12.247]], "sites_fractional": [["O", 0.266, 0.8326, 0.8034], ["Ge", 0.8341, 0.3399, 0.1834], ["O", 0.4098, 0.0584, 0.8543], ["O", 0.1765, 0.9888, 0.4755], ["Ge", 0.9987, 0.4061, 0.6485], ["O", 0.2692, 0.107, 0.0199], ["Mg", 0.8071, 0.9372, 0.8578], ["O", 0.2643, 0.6183, 0.7248], ["Ge", 0.7795, 0.405, 0.7858], ["O", 0.3618, 0.0675, 0.3919], ["O", 0.7695, 0.2633, 0.7697], ["Ge", 0.9199, 0.7126, 0.9599], ["O", 0.923, 0.2599, 0.1075], ["Ge", 0.6922, 0.1688, 0.4905], ["O", 0.4201, 0.3998, 0.4011], ["O", 0.5326, 0.4916, 0.8924], ["Ge", 0.5097, 0.9069, 0.2024], ["Ge", 0.4972, 0.0985, 0.3692], ["O", 0.1883, 0.0669, 0.8062], ["Mg", 0.5472, 0.6843, 0.1654], ["O", 0.2047, 0.4444, 0.3552], ["O", 0.4362, 0.5853, 0.0793], ["O", 0.6757, 0.6957, 0.5825], ["O", 0.9084, 0.4288, 0.7535], ["O", 0.5652, 0.5172, 0.5208], ["Ge", 0.1629, 0.0582, 0.9472], ["O", 0.3398, 0.0342, 0.6318], ["O", 0.5113, 0.6072, 0.3133], ["Ge", 0.036, 0.9762, 0.2313], ["O", 0.0792, 0.8385, 0.2], ["O", 0.7684, 0.8674, 0.718], ["Ge", 0.8314, 0.3787, 0.4548], ["O", 0.5507, 0.1515, 0.4887], ["O", 0.4721, 0.6799, 0.6731], ["O", 0.5523, 0.9736, 0.322], ["O", 0.4695, 0.7703, 0.4567], ["O", 0.744, 0.0737, 0.5757], ["Ge", 0.734, 0.1678, 0.8695], ["Ge", 0.3906, 0.0328, 0.005], ["O", 0.2285, 0.507, 0.1234], ["O", 0.3467, 0.5833, 0.5069], ["Ge", 0.5316, 0.7694, 0.582], ["Ge", 0.2025, 0.5501, 0.2569], ["O", 0.156, 0.9175, 0.9836], ["Ge", 0.9369, 0.1316, 0.0451], ["Ge", 0.9422, 0.8346, 0.4059], ["Mg", 0.6641, 0.9877, 0.6726], ["O", 0.9826, 0.6216, 0.8659], ["O", 0.8401, 0.1035, 0.9459], ["O", 0.3145, 0.4832, 0.9172], ["O", 0.9508, 0.3632, 0.5239], ["Ge", 0.2143, 0.2869, 0.6276], ["O", 0.6243, 0.3998, 0.3246], ["O", 0.8409, 0.4751, 0.1328], ["Ge", 0.6315, 0.2645, 0.273], ["Ge", 0.3023, 0.4567, 0.4529], ["O", 0.9063, 0.7457, 0.3005], ["O", 0.3035, 0.2387, 0.7253], ["O", 0.9389, 0.0233, 0.1373], ["O", 0.8713, 0.66, 0.6641], ["Ge", 0.3929, 0.7192, 0.3506], ["Ge", 0.2646, 0.8326, 0.9457], ["O", 0.7921, 0.6615, 0.9782], ["Ge", 0.5319, 0.4849, 0.0339], ["Ge", 0.4207, 0.4277, 0.8404], ["O", 0.2474, 0.7014, 0.0011], ["O", 0.2181, 0.2035, 0.5119], ["O", 0.0717, 0.7563, 0.7104], ["O", 0.3103, 0.6194, 0.3002], ["O", 0.9603, 0.9658, 0.3532], ["O", 0.6948, 0.4882, 0.7047], ["O", 0.42, 0.4564, 0.7024], ["O", 0.759, 0.4357, 0.9232], ["Ge", 0.3052, 0.5725, 0.0278], ["Ge", 0.1878, 0.8449, 0.4679], ["O", 0.6382, 0.5542, 0.0866], ["O", 0.8408, 0.8324, 0.5003], ["O", 0.3823, 0.8862, 0.9855], ["O", 0.6501, 0.2461, 0.9504], ["O", 0.2545, 0.7946, 0.5825], ["Ge", 0.208, 0.7508, 0.7083], ["O", 0.6928, 0.0463, 0.8181], ["Ge", 0.7953, 0.773, 0.6194], ["Ge", 0.6872, 0.5441, 0.574], ["O", 0.6012, 0.8324, 0.1301], ["Ge", 0.7672, 0.5324, 0.0261], ["O", 0.7342, 0.3046, 0.5205], ["Ge", 0.5187, 0.244, 0.9832], ["O", 0.4009, 0.9942, 0.1612], ["O", 0.9087, 0.8471, 0.9271], ["O", 0.4344, 0.7869, 0.2321], ["O", 0.498, 0.1159, 0.0359], ["Ge", 0.5279, 0.4841, 0.3864], ["O", 0.0654, 0.7873, 0.4608], ["O", 0.9819, 0.6685, 0.0805], ["Ge", 0.3151, 0.0965, 0.7606], ["O", 0.7137, 0.1712, 0.3477], ["O", 0.8678, 0.3493, 0.321], ["O", 0.0511, 0.1391, 0.9689], ["O", 0.4409, 0.2885, 0.8721], ["Mg", 0.2827, 0.9789, 0.2674], ["O", 0.7869, 0.5166, 0.4798], ["O", 0.2499, 0.4127, 0.5757], ["Ge", 0.3763, 0.5843, 0.6478], ["O", 0.0558, 0.5349, 0.6499], ["O", 0.5108, 0.2016, 0.2667], ["Ge", 0.0092, 0.7192, 0.2074], ["O", 0.5604, 0.8952, 0.62], ["O", 0.1486, 0.0439, 0.2345], ["O", 0.2802, 0.8289, 0.3618], ["Ge", 0.995, 0.6405, 0.7258], ["O", 0.7104, 0.2869, 0.1588], ["O", 0.0812, 0.6132, 0.2728], ["Ge", 0.2782, 0.0732, 0.5101], ["O", 0.5057, 0.3533, 0.0812], ["O", 0.0912, 0.3042, 0.6873]]}, "run_times": ["r²SCAN and HSE06 on the channel's crystal in our DFT code (4 atoms): 11 s on 16 vCPUs (Intel Xeon).", "melt, quench and vibrations of the glass with PET-MAD, 6 runs (116 atoms): 2,576 to 3,053 s each on 4 vCPUs (AMD EPYC).", "r²SCAN relaxation of the glass in our DFT code, 6 runs (116 atoms): 198 to 528 s each on 16 vCPUs (AMD EPYC, Intel Xeon).", "levels of the glass in our DFT code, once with HSE06 and twice with dielectric-dependent PBE0, 6 runs (116 atoms): 455 to 645 s each on 16 vCPUs (AMD EPYC).", "melt and quench of the insulator on the channel with PET-MAD, 10 runs (296 atoms): 809 to 2,228 s each on 16 vCPUs (AMD EPYC, Intel Xeon).", "r²SCAN relaxation of the stack in our DFT code, 10 runs (386 atoms): 384 to 1,216 s each on 16 vCPUs (Intel Xeon)."]}